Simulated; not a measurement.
{"formula": "La3CuO6", "space_group": "Cmc2_1", "property": "dielectric response", "method": {"name": "r²SCAN finite displacements for the vibrations and the Born charges, by forces and Berry phases, and HSE06 perturbation theory for the electronic permittivity, at 0 K, in its magnetic order", "program": "dft", "known_error": "In our tests of this method on magnetic insulators in which HSE06 gave a value, most of them with a U, the electronic permittivity was typically 5% from the measured one (12 crystals, whose mean errors reached 10%), and the static one typically 7% (15, many measured at room temperature, whose mean errors reached 21%)."}, "notes": ["Perturbation theory here doesn't take r²SCAN with spin, so the electronic permittivity is HSE06's, on the same structure.", "The indices and the reflectance, at normal incidence, hold well below the gap and above the vibrations, and the polarisability is by Clausius and Mossotti's relation. A single permittivity is a mean over directions, and the single index and the reflectance follow from the mean electronic permittivity. The principal indices are listed lowest first, and the birefringence is their spread.", "Tensors have x along a and y in the plane of a and b, and a Born tensor is that of the atom at its site's listed position, with a row for each direction of the field. An element's sites are numbered in the structure's order.", "The listed frequencies are harmonic, at Γ and transverse, with each degenerate set given once. Stability away from Γ wasn't calculated.", "The static permittivity is for a cell that keeps its shape, so it leaves out any part from a piezoelectric strain.", "The remaining notes are on the crystal's structure and ground state.", "r²SCAN can choose the wrong magnetic order, or give one to a crystal that really has none."], "caution": "Some of these results are doubtful; see the notes after them.", "structure": {"cell": {"a": 9.367, "b": 11.782, "c": 5.731}, "sites": [["La", "4a", 0, 0.1058, 0], ["La", "8b", 0.1941, 0.3924, 0.036], ["Cu", "4a", 0, 0.3112, 0.5675], ["O", "4a", 0, 0.2865, 0.2427], ["O", "4a", 0, 0.4522, 0.7315], ["O", "8b", 0.1499, 0.2424, 0.7395], ["O", "8b", 0.159, 0.0108, 0.2718]], "relaxed_in": "r²SCAN", "starting_structure": "a calculated one from the Alexandria database"}, "values": {"static_permittivity": 18.0, "electronic_permittivity": 4.61, "ionic_permittivity": 13.4, "refractive_index": 2.15, "principal_refractive_indices": [2.113, 2.139, 2.185], "birefringence": 0.073, "reflectance_below_the_gap": 0.133, "electronic_polarisability_Å3_per_formula_unit": 20.6, "static_permittivity_tensor": [[17.5, 0, 0], [0, 16.6, 0], [0, 0, 19.8]], "electronic_permittivity_tensor": [[4.46, 0, 0], [0, 4.58, 0], [0, 0, 4.78]], "born_charges_e": [{"site": "La1", "mean": 4.18, "tensor": [[3.66, 0, 0], [0, 4.35, -0.29], [0, -0.02, 4.52]]}, {"site": "La2", "mean": 4.26, "tensor": [[4.44, 0.5, 0.58], [0.29, 3.98, 0.04], [0.11, -0.1, 4.35]]}, {"site": "Cu", "mean": 1.47, "tensor": [[0.65, 0, 0], [0, 0.79, 0.11], [0, 0.26, 2.98]]}, {"site": "O1", "mean": -2.66, "tensor": [[-1.96, 0, 0], [0, -2.1, -0.23], [0, -0.09, -3.92]]}, {"site": "O2", "mean": -2.0, "tensor": [[-2.06, 0, 0], [0, -1.83, 0.2], [0, -0.08, -2.09]]}, {"site": "O3", "mean": -2.01, "tensor": [[-1.79, 0.2, 0.11], [0.23, -2.09, -0.29], [-0.13, -0.1, -2.15]]}, {"site": "O4", "mean": -2.75, "tensor": [[-2.8, -0.16, -0.17], [-0.13, -2.49, -0.13], [-0.05, -0.24, -2.95]]}], "infrared_active_frequencies_cm-1": [90, 97, 101, 105, 110, 120, 127, 137, 137, 144, 154, 167, 180, 196, 211, 216, 217, 225, 244, 250, 256, 258, 260, 264, 271, 280, 284, 292, 326, 333, 336, 340, 365, 435, 444, 445, 459, 460, 470, 503, 509, 538, 542, 557], "permittivity_that_each_adds": [0.07, 0.0, 0.28, 0.0, 0.11, 0.01, 0.0, 0.63, 1.6, 0.23, 0.33, 1.41, 0.06, 0.03, 0.01, 0.0, 0.07, 0.04, 1.38, 1.69, 0.17, 0.0, 0.04, 0.88, 0.08, 1.97, 0.02, 0.52, 0.06, 0.71, 0.24, 0.23, 0.04, 0.0, 0.0, 0.0, 0.06, 0.19, 0.04, 0.09, 0.07, 0.01, 0.01, 0.0], "other_optical_frequencies_cm-1": [66, 105, 120, 138, 151, 204, 242, 257, 303, 321, 353, 465, 511], "highest_polar_longitudinal_frequency_cm-1": 595}, "ground_state": {"method": "r²SCAN", "program": "dft", "energy_above_hull_meV_per_atom": 85, "magnetic_order": "ferromagnetic"}, "notes_on_the_results": {"notes": ["Of the 13.4 that the ions add to the mean permittivity, 1.97 comes from the vibration at 280 cm⁻¹ (kinetic energy 87% O), 1.69 from that at 250 cm⁻¹ (86% O) and 1.60 from that at 137 cm⁻¹ (51% Cu, 31% La and 19% O). The lowest vibration that adds 0.1 or more is at 101 cm⁻¹ (90% La), and adds 0.28. The polar vibrations' mean frequency, weighted by what each adds and taken over inverse squares, is 195 cm⁻¹.", "The lowest optical vibration's kinetic energy is 83% La and 11% Cu, and the highest one's 97% O.", "Where the gap without exact exchange is narrow or closed, as it is here, HSE06's electronic permittivity can be far off.", "For comparison, the crystal was relaxed again and calculated wholly in PBEsol, with a U of 7 eV on Cu. Its volume there is 2.2% smaller. Its gap on the k-mesh is then 0.35 eV. That gives a mean electronic permittivity of 8.59 and a static one of 23.0, with the lowest vibration at 44 cm⁻¹. That relaxation, and any run in PBEsol with phonons or Berry phases, count in this record's times, but not in its values.", "The remaining notes are on the crystal's structure and ground state.", "Another structure of this formula, one from OQMD in space group P2/m, lies 83 meV per atom below the crystal.", "Without a U, the gap in r²SCAN of a compound with moments on an open d shell can be several times too narrow."]}, "run_times": {"this_property": ["r²SCAN finite-difference Γ-point phonons with their ground state (20 atoms, 120 k-points, spin-polarised): 18 min on 16 vCPUs (Intel Xeon).", "r²SCAN single point with Berry-phase polarisation, 35 runs (20 atoms, 175 k-points, spin-polarised): 30 s to 2.3 min each on 16 vCPUs, summing to 45 min.", "HSE06 single point (20 atoms, 32 k-points, spin-polarised): 61 s on 16 vCPUs (AMD EPYC).", "HSE06 DFPT permittivity and Born charges with their ground state (20 atoms, 32 k-points, further k-points of its own for the field's response, spin-polarised): 13 min on 32 vCPUs (Intel Xeon).", "PBEsol+U single point, 8 runs (20 atoms, spin-polarised): from 15 s (16 k-points, light settings) to 85 s (128 k-points) on 4 vCPUs (Intel Xeon), summing to 5.5 min.", "PBEsol+U search for the lowest filling of the orbitals, 2 runs (20 atoms, 8 k-points, spin-polarised, light settings): 22 to 95 s each on 4 vCPUs (Intel Xeon).", "PBEsol+U relaxation (20 atoms, 54 k-points, spin-polarised, 6 steps): 30 s on 16 vCPUs (Intel Xeon).", "PBEsol+U single point with band energies, 3 runs (20 atoms, 120 k-points, spin-polarised): from 26 s (bands at 29 k-points) to 50 s (bands at 22 k-points) on 16 vCPUs, summing to 2.0 min.", "PBEsol+U DFPT Γ-point phonons, permittivity and Born charges with their ground state (20 atoms, 120 k-points, further k-points of its own for the field's response, spin-polarised): 5.7 min on 16 vCPUs (Intel Xeon).", "Together these used 27 vCPU-hours."]}}